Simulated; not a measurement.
{"formula": "Mg2Ir2Si", "space_group": "Immm", "property": "phonon-limited electrical resistivity", "method": {"name": "An attempt at harmonic phonons and their coupling to the electrons by linear response in PBEsol, with spin–orbit coupling", "program": "dft", "known_error": "In our tests on 16 heavy metals it gave 0.6 to 1.3 times the measured resistivities, and typically 0.85 times."}, "notes": ["The second relaxation has no spin–orbit coupling.", "It's in PBEsol since we don't run r²SCAN's linear response with spin–orbit coupling."], "values": {"resistivity_300K_microohm_cm": null}, "structure": {"cell": {"a": 3.659, "b": 5.501, "c": 8.225}, "sites": [["Mg", "4i", 0, 0, 0.2955], ["Ir", "4g", 0, 0.2619, 0], ["Si", "2b", 0, 0.5, 0.5]], "relaxed_in": "r²SCAN", "starting_structure": "a calculated one from the Alexandria database"}, "ground_state": {"method": "r²SCAN", "program": "dft", "energy_above_hull_meV_per_atom": 12, "magnetic_order": "none"}, "notes_on_the_results": {"notes": ["No value is given. In PBEsol it has an imaginary harmonic phonon, of 8.2i meV at q = (0.5, 0.5, 0.5) in the reciprocal axes of the cell that is given. The crystal may distort, or be held by its atoms' own motion, or the functional may be wrong. In that phonon, Si has 51% of the atoms' mean square displacement, Ir 37% and Mg 12%. That displacement is 51% along b, 36% along a and 13% along c. Of the mean square motion between Si and its nearest neighbours (Ir), 2% is along the bonds and the rest across them. For the linear response, the crystal was first relaxed again in PBEsol, where its volume is 0.6% smaller.", "The remaining notes are on the crystal's structure and ground state.", "The crystal lies 12 meV per atom above another structure of this formula, one from our own calculations in space group C2/m."]}, "run_times": {"this_property": ["PBEsol single point, 2 runs (5 atoms): 5 s (128 k-points) and 10 s (1,080 k-points) on 4 vCPUs (Intel Xeon).", "PBEsol relaxation (5 atoms, 576 k-points, 5 steps): 12 s on 4 vCPUs (Intel Xeon).", "PBEsol+SOC DFPT electron–phonon coupling with its ground state, Boltzmann resistivity and Eliashberg equations, stopped early after an imaginary phonon (5 atoms, 864 k-points, 32-point q-mesh): 7.3 min on 60 vCPUs (Intel Xeon).", "Together these used 7.3 vCPU-hours."]}}